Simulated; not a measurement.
{"formula": "Mn2ZrO6", "space_group": "C2/m", "property": "effective masses", "method": {"name": "r²SCAN+U without spin–orbit coupling or phonons, as the bare bands' conductivity masses, averaged over each edge's carriers at 300 K", "program": "The DFT code and BoltzTraP2 26.3.1"}, "notes": ["A carrier's mass is the harmonic mean over directions.", "The distance to the next band is the least at one k-point, among the states within 0.1 eV of the edge.", "The moments are held in their order, which a real crystal may have lost at 300 K. Another order, even of nearly the same energy, can halve or double a heavy mass.", "These masses can depend strongly on the U, and with the same U two codes differed by a quarter in one of our tests. Real carriers in such a crystal may hop as small polarons, which are left out.", "The remaining notes are on the crystal's structure and ground state.", "In our tests on oxides, the gap in r²SCAN with a U missed measured ones by 0.5 eV on average, and was about as often too wide as too narrow.", "r²SCAN+U can choose the wrong magnetic order, or give one to a crystal that really has none."], "caution": "Some of these results are doubtful; see the notes after them.", "structure": {"cell": {"a": 9.414, "b": 3.642, "c": 6.558, "beta": 119.42}, "sites": [["Mn", "4i", 0.174, 0, 0.5959], ["Zr", "2a", 0, 0, 0], ["O", "4i", 0.025, 0, 0.7009], ["O", "4i", 0.2844, 0, 0.4086], ["O", "4i", 0.3534, 0, 0.8885]], "relaxed_in": "r²SCAN+U (U = 1.7 eV on Mn)", "starting_structure": "a calculated one from the Alexandria database"}, "values": {"electron_mass_mₑ": 0.9, "electron_masses_by_direction_mₑ": {"along b": 0.41, "at 8° from [10−1]": 1.2, "at 15° from [101]": 16}, "electron_density_of_states_mass_mₑ": 1.7, "effective_density_of_conduction_states_at_300_K_per_cm3": 5.5e+19, "distance_to_the_next_conduction_band_of_its_spin_eV": 0.3, "hole_mass_mₑ": 6.0, "hole_masses_by_direction_mₑ": {"at 21° from [101]": 3.1, "along b": 8.8, "at 2° from [10−1]": 16}, "hole_density_of_states_mass_mₑ": 12, "effective_density_of_valence_states_at_300_K_per_cm3": 1.1e+21, "distance_to_the_next_valence_band_of_its_spin_eV": 0.0}, "ground_state": {"method": "r²SCAN+U", "program": "dft", "energy_above_hull_meV_per_atom": 76, "magnetic_order": "antiferromagnetic"}, "notes_on_the_results": {"notes": ["The gap of these bands, 1.40 eV, is well under HSE06's, 2.45, but HSE06 can overstate the gaps of such compounds, so either may be the nearer.", "The magnetic cell is twice as large as the crystal's primitive cell. That folds the bands, so the next band can be the same one, brought from another wavevector."], "on_the_method": {"known_error": "We have no test on magnets or on bands as narrow as its holes', whose masses depend strongly on the functional and the U, and whose real carriers often hop as small polarons."}}, "run_times": {"this_property": ["r²SCAN+U single point with band energies, 6 runs (18 atoms, 200 k-points, spin-polarised): from 13 s (bands at 1 k-point) to 65 s (bands at 320 k-points) on 16 vCPUs (AMD EPYC), summing to 2.9 min.", "BoltzTraP2, band interpolation and Boltzmann transport (18 atoms, 16 bands, 600 irreducible k-points): 12 s on 4 vCPUs (AMD EPYC).", "Together these used 48 vCPU-minutes."]}}